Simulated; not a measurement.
{"formula": "K3Ac3PaS8", "space_group": "R-3m", "property": "refractive index and optical absorption", "method": {"name": "r²SCAN+rVV10 by independent particles, moved to HSE06's gap, without excitons, local fields, phonons or spin–orbit coupling", "program": "dft", "known_error": "We have no test on magnets, and in our tests on 54 other crystals with direct gaps over 1.2 eV, it missed the refractive index measured below the gap by 3% on average."}, "notes": ["Spin–orbit coupling, which is left out, splits a partly filled f shell, and may change the gap and this spectrum markedly.", "The onsets share the error of HSE06's gap. We have no test on such magnets, and in our tests on four magnetic dioxides of actinides HSE06 missed the measured gap by 0.3 eV on average.", "The remaining notes are on the crystal's structure and ground state.", "Few compounds of Pa have been made, so a missing competing phase is likelier than usual.", "A partly filled 5f shell has several states in r²SCAN, and a calculation can end in one that is up to 0.1 eV per atom above the lowest, with another gap and another ranking of the magnetic orders.", "r²SCAN puts the filled 5f levels of protactinium too high and the empty ones too low, so the real gap may be much wider than r²SCAN's.", "With spin–orbit coupling a gap in r²SCAN+rVV10 is usually too narrow, so it needn't be nearer the real one than the gap without.", "r²SCAN+rVV10 can choose the wrong magnetic order, or give one to a crystal that really has none."], "caution": "Some of these results are doubtful; see the notes after them.", "values": {"refractive_index_at_long_wavelengths": 2.02, "electronic_permittivity": 4.09, "refractive_index_at_589_nm": 2.12, "refractive_index_at_589_nm_by_polarisation": {"across c": 2.17, "along c": 2.01}, "birefringence_at_long_wavelengths": 0.129, "birefringence_at_589_nm": 0.156, "abbe_number": null, "onset_of_direct_absorption_at_1_per_μm_eV": 2.16, "onset_above_band_gap_eV": 0.15, "onset_of_direct_absorption_at_10_per_μm_eV": 4.79, "direct_absorption_at_589_nm_per_μm": 0.33, "efficiency_of_an_ideal_solar_cell_0.5_μm_thick_by_direct_absorption_percent": 10.7}, "structure": {"cell": {"a": 8.699, "c": 21.904}, "sites": [["K", "9d", 0.5, 0, 0.5], ["Ac", "9e", 0.5, 0, 0], ["Pa", "3a", 0, 0, 0], ["S", "6c", 0, 0, 0.2605], ["S", "18h", 0.1546, 0.8454, 0.068]], "relaxed_in": "r²SCAN+rVV10", "starting_structure": "a calculated one from the Alexandria database"}, "ground_state": {"method": "r²SCAN+rVV10", "program": "dft", "energy_above_hull_meV_per_atom": 50, "magnetic_order": "ferromagnetic", "kind_of_order_is_decided_in_this_method": false}, "notes_on_the_results": {"notes": ["Every transition is moved up by 1.30 eV, which makes the least direct gap 2.00 eV, as in HSE06. That is also its band gap.", "The transition across r²SCAN+rVV10's least direct gap, at Γ, is weak: its Kane energy 2|p|²/m is 0.02 eV, as a mean over polarisations (0.00 across c and 0.05 along c). The first transition at that point whose mean Kane energy is 1 eV or more lies 2.64 eV higher.", "The polarisations' onsets lie close together: their spread, from where one reaches 1 per μm to where all do, is 0.06 eV.", "Up to 9 eV, the mean ε₂, smoothed by 0.1 eV, has peaks of 0.18 at 2.7 eV, 4.6 at 5.5 eV and 5.8 at 8.4 eV.", "Light of 589 nm lies above the direct gap, so the index there is the real part of a complex one, which we haven't tested and which can change fast with the wavelength. The mean index rises by 0.0506 from 656 to 486 nm, for an Abbe number of 22.1, which doesn't count, since the crystal absorbs at or near those wavelengths.", "Sunlight (AM1.5G) offers 14.5 mA/cm² above the band gap of 2.00 eV, of which a film 500 nm thick on a mirror, with no reflection at its front, absorbs 6.9. With only the radiative loss of a perfect absorber with that gap, a film's efficiency would be 10.7%. That is as uncertain as the absorption near the edge.", "The shift exceeds the gap that it corrects, so the strength of the absorption near the edge is uncertain. Where that absorption is strong, the index is uncertain too, even at long wavelengths. In a magnet one shift for all transitions is crude, and those within an ion's own shell, which colour many such crystals, are missing. With Pa, spin–orbit coupling could lower the edge by anything from almost nothing to about 1.2 eV, and no value from this spectrum is corrected for that. If p, d or f levels of Pa form a band edge, spin–orbit coupling mixes them, which can brighten a weak or forbidden transition, though not one that parity forbids. r²SCAN+rVV10 misplaces the f levels of Pa, so the transitions from or to them are unreliable.", "The remaining notes are on the crystal's structure and ground state.", "The ground state's moments on protactinium are the spins alone, without the orbital moments that spin–orbit coupling brings. The real moments on protactinium, and their order, may be quite different, or they may vanish.", "The magnetic order is undecided, since the lowest states are too close to rank with confidence. The spins lie 8.7 Å or more apart and hardly couple, so they would be paramagnetic at all but the lowest temperatures.", "The gap depends on the order: in r²SCAN+rVV10 and on the same k-points, another state, with opposed spins and no net moment, has a gap that is 0.06 eV wider."]}, "run_times": {"this_property": ["HSE06 single point with band energies, 2 runs (15 atoms, 16 k-points, bands at 2 k-points, spin-polarised): 3.6 to 4.2 min each on 32 vCPUs (Intel Xeon).", "PBEsol+U single point, 2 runs (15 atoms, 9 k-points, spin-polarised): 27 to 33 s each on 4 vCPUs (Intel Xeon).", "PBEsol+U search for the lowest filling of the orbitals (15 atoms, 9 k-points, spin-polarised, light settings): 42 s on 4 vCPUs (Intel Xeon).", "r²SCAN+rVV10 single point with independent-particle optics, 2 runs (15 atoms, 108 k-points, spin-polarised): 82 s (1 k-point for the optics, 73 empty bands) and 20 min (131 empty bands, k·p interpolation between the k-points) on 16 vCPUs.", "Together these used 9.9 vCPU-hours."]}}